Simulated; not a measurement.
{"material": "P4/nmm LaOBr(001) on R3m KNO₃(11-20)", "family": "junctions of semiconductors and insulators", "design": {"substrate": "KNO3", "film": "LaOBr", "fit": 1}, "method": "One abrupt interface between two stoichiometric slabs in vacuum, at 0 K, with the film strained to the substrate. Indices are on the axes of each space group's standard setting. Each crystal was relaxed beforehand in r²SCAN+rVV10 in VASP. The learned potential PET-MAD ranked its faces and endings, and with D3 chose the arrangement, and but for magnetic metals and some other magnets set the film's thinning and inner displacements and each slab's far face, which DFT holds as they are. r²SCAN+rVV10 in our DFT code (PAW, 480 eV, dipole correction) relaxed up to 6 Å on each side of the interface, and the same atoms of each slab alone, for up to three pairs of endings. The values are those of the pair with the highest work of separation less the cost of its two cuts, which is the potential's less what the bare slabs gain in DFT. Band edges are those of the unstrained bulk crystals in HSE06, plus any spin–orbit shift from r²SCAN in VASP, lined up by the atoms' potentials in each slab's middle, and followed to the interface along any field there.", "check_against_measurements": {"summary": "The valence offsets were compared with published measurements on 103 pairs, whatever face was measured, and the conduction offsets on 40, many of them derived from measured gaps. They were 0.91 and 0.93 eV off (root mean square). Half of the valence offsets were within 0.38 eV, but 19 missed by over 1 eV, and the worst by 3.9 eV. Sorted afterwards, those with a face that is said to be made neutral by a partly filled plane, or with a warning of a field, did no better than predicting no change, and those with a gap of over 6 eV were about 1.2 eV off. The work and the dipole are unchecked. About a fifth of the library was added after this comparison: most of its magnets, ordered alloys and semimetals, every crystal of over 24 atoms, and those with Pr, Nd or a noble gas.", "properties": {"valence offset": {"bar": "missed, with a mean error in a change of 0.92 eV, against a bar of 0.35 and 1.76 for predicting no change", "least_change_taken_as_resolved": "0.95 eV"}, "conduction offset": {"bar": "missed, with a mean error in a change of 0.70 eV, against a bar of 0.35 and 1.42 for predicting no change", "least_change_taken_as_resolved": "0.95 eV"}}}, "warnings": ["Nothing tests how far the two crystals would react in time, or whether this interface could be grown. Other faces, endings or oxygen contents can give very different values."], "caution": "Some of these results are doubtful; see the notes after them.", "substrate": {"formula": "KNO3", "space_group": "R3m", "lattice_lengths_A": [5.436, 5.436, 8.236], "face": "(11-20)", "cells_in_the_ending": 1, "outer_planes_before_relaxing": "O, KNO at 1.1 Å, O at 2.2 Å, O at 2.7 Å", "on_the_relaxed_bare_face": "each element's outermost atom lies at a depth of 0.0 Å for O, 0.8 Å for K and 0.9 Å for N", "hse06_gap_eV": 5.05, "r2scan_rvv10_gap_without_spin_orbit_coupling_eV": 3.55, "spin_orbit_coupling_included": false, "bare_ionisation_energy_eV": 7.62, "bare_electron_affinity_eV": 2.57}, "film": {"formula": "LaOBr", "space_group": "P4/nmm", "lattice_lengths_A": [4.143, 4.143, 7.401], "face": "(001)", "cells_in_the_ending": 1, "outer_planes_before_relaxing": "Br, La at 1.5 Å, O₂ at 2.7 Å", "on_the_relaxed_bare_face": "each element's outermost atom lies at a depth of 0.0 Å for Br, 1.6 Å for La and 2.8 Å for O", "note": "The lattice lengths are the unstrained crystal's, and the bare levels the strained film's.", "hse06_gap_eV": 5.02, "r2scan_rvv10_gap_without_spin_orbit_coupling_eV": 4.18, "spin_orbit_coupling_included": true, "bare_ionisation_energy_eV": 7.67, "bare_electron_affinity_eV": 2.65}, "fit": "6 cells of LaOBr(001) on 4 of KNO₃(11-20), with [1-20] along [1-100], in 103.4 Å² and 248 atoms; the film is strained by +3.4% and −2.9% in the plane and +0.2% along its normal", "values": {"valence_offset_eV": 1.02, "conduction_offset_eV": 0.99, "work_of_separation_J_per_m2": 0.23, "shortest_distance_across_A": 2.78, "interface_dipole_eV": 1.07, "alignment": "staggered (type II), with the lower conduction edge in KNO₃ and the higher valence edge in LaOBr"}, "standard_errors": {}, "definitions": {"valence_offset_eV": "The film's valence edge less the substrate's.", "conduction_offset_eV": "The film's conduction edge less the substrate's.", "work_of_separation_J_per_m2": "The energy to part the interface into two relaxed slabs, with the film still strained.", "shortest_distance_across_A": "The shortest distance between an atom of the substrate and one of the film.", "interface_dipole_eV": "How far joining raises the film's levels against the substrate's, from where a common vacuum level puts them."}, "search": ["the learned potential PET-MAD, with D3's dispersion, relaxed 32 placings, and has a work of separation of 0.32 J/m² for this one", "KNO₃ ends, before relaxing and in one cell of its face, in O, KNO at 1.1 Å, O at 2.2 Å, O at 2.7 Å", "LaOBr ends, before relaxing and in one cell of its face, in Br, La at 1.5 Å, O₂ at 2.7 Å"], "other_endings": [], "bonding": "shortest distance across 2.78 Å (La–O, the film's atom first); contacts within 1.17 times their covalent radii and 0.7 Å of both atoms' shortest: La–O 1.0 per nm² at 2.78 Å, Br–K 4.8 per nm² at 3.12–3.56 Å", "structure": {"cell_A": [[-7.087, 6.199, 0.0], [-9.592, -6.199, 0.0], [0.0, 0.0, 53.76]], "symbols": "O K N O O O K N O O O K N O O O K N O O O K N O O O K N O O O K N O O O K N O O O K N O O O K N O O O K N O O O K N O O O K N O O O K N O O O K N O O O K N O O O K N O O O K N O O O K N O O O K N O O O K N O O O K N O O O K N O O O K N O O O K N O O O K N O O O K N O O O K N O O Br La O O La Br Br La O O La Br Br La O O La Br Br La O O La Br Br La O O La Br Br La O O La Br Br La O O La Br Br La O O La Br Br La O O La Br Br La O O La Br Br La O O La Br Br La O O La Br Br La O O La Br Br La O O La Br Br La O O La Br Br La O O La Br Br La O O La Br Br La O O La Br", "substrate_atoms": 140, "positions_from_the_learned_potential_A": [[-9.23, 4.58, 6.63], [-0.05, 0.01, 7.49], [-9.25, 3.73, 7.56], [-8.55, 2.7, 7.49], [-9.95, 3.95, 8.58], [-10.56, 0.82, 9.14], [-7.77, 3.03, 10.23], [-10.09, 0.39, 10.22], [-0.79, -0.42, 10.21], [-10.55, 0.8, 11.31], [-9.92, 3.92, 11.88], [-7.15, 6.13, 12.98], [-9.45, 3.5, 12.98], [-8.49, 2.68, 12.98], [-9.92, 3.92, 14.07], [-10.54, 0.82, 14.6], [-7.77, 3.03, 15.69], [-10.08, 0.4, 15.69], [-0.78, -0.42, 15.69], [-10.54, 0.82, 16.79], [-9.92, 3.92, 17.32], [-7.15, 6.13, 18.41], [-9.45, 3.5, 18.41], [-8.49, 2.68, 18.41], [-9.92, 3.92, 19.5], [-10.55, 0.85, 20.02], [-7.72, 3.03, 21.24], [-10.01, 0.51, 21.08], [-0.83, -0.44, 21.16], [-10.33, 1.09, 22.16], [-9.38, 4.29, 24.2], [-7.13, 6.12, 23.87], [-9.11, 3.13, 24.58], [-8.25, 2.46, 23.96], [-9.7, 2.62, 25.56], [-14.65, -1.62, 6.63], [-12.56, 0.01, 7.49], [-5.08, 3.73, 7.56], [-4.38, 2.7, 7.49], [-5.78, 3.95, 8.58], [-6.39, 0.82, 9.14], [-3.6, 3.03, 10.23], [-5.92, 0.39, 10.22], [-13.3, -0.42, 10.21], [-6.38, 0.8, 11.31], [-5.75, 3.92, 11.88], [-12.57, -0.07, 12.98], [-5.28, 3.5, 12.98], [-4.32, 2.68, 12.98], [-5.75, 3.92, 14.07], [-6.37, 0.82, 14.6], [-3.6, 3.03, 15.69], [-5.91, 0.4, 15.69], [-13.29, -0.42, 15.69], [-6.37, 0.82, 16.79], [-5.75, 3.92, 17.32], [-12.57, -0.07, 18.41], [-5.28, 3.5, 18.41], [-4.32, 2.68, 18.41], [-5.75, 3.92, 19.5], [-6.34, 0.79, 20.15], [-13.13, -3.09, 21.1], [-5.88, 0.36, 21.23], [-13.25, -0.32, 21.19], [-6.36, 0.75, 22.31], [-5.73, 4.05, 22.77], [-12.37, 0.15, 23.76], [-4.92, 3.88, 23.72], [-4.22, 2.85, 23.75], [-14.4, -1.43, 24.6], [-10.48, -1.62, 6.63], [-8.39, 0.01, 7.49], [-10.5, -2.46, 7.56], [-9.81, -3.5, 7.49], [-11.2, -2.25, 8.58], [-2.22, 0.82, 9.14], [-9.02, -3.17, 10.23], [-1.75, 0.39, 10.22], [-9.13, -0.42, 10.21], [-2.21, 0.8, 11.31], [-11.17, -2.28, 11.88], [-8.4, -0.07, 12.98], [-10.7, -2.7, 12.98], [-9.75, -3.52, 12.98], [-11.17, -2.28, 14.07], [-2.2, 0.82, 14.6], [-9.03, -3.17, 15.69], [-1.74, 0.4, 15.69], [-9.12, -0.42, 15.69], [-2.2, 0.82, 16.79], [-11.17, -2.28, 17.32], [-8.4, -0.07, 18.41], [-10.7, -2.7, 18.41], [-9.75, -3.52, 18.41], [-11.17, -2.28, 19.5], [-2.19, 0.84, 20.05], [-9.04, -3.14, 21.18], [-1.74, 0.41, 21.14], [-9.12, -0.37, 21.09], [-2.19, 0.87, 22.22], [-11.0, -2.01, 22.91], [-8.47, -0.2, 23.78], [-10.53, -2.48, 23.98], [-10.02, -3.61, 23.99], [-10.55, -1.76, 25.02], [-6.31, -1.62, 6.63], [-4.22, 0.01, 7.49], [-6.33, -2.46, 7.56], [-5.64, -3.5, 7.49], [-7.03, -2.25, 8.58], [-14.73, 0.82, 9.14], [-11.94, 3.03, 10.23], [-14.26, 0.39, 10.22], [-4.96, -0.42, 10.21], [-14.72, 0.8, 11.31], [-7.0, -2.28, 11.88], [-4.23, -0.07, 12.98], [-6.53, -2.7, 12.98], [-5.58, -3.52, 12.98], [-7.0, -2.28, 14.07], [-14.71, 0.82, 14.6], [-11.94, 3.03, 15.69], [-14.25, 0.4, 15.69], [-4.95, -0.42, 15.69], [-14.71, 0.82, 16.79], [-7.0, -2.28, 17.32], [-4.23, -0.07, 18.41], [-6.53, -2.7, 18.41], [-5.58, -3.52, 18.41], [-7.0, -2.28, 19.5], [-14.75, 0.82, 20.11], [-4.91, -3.13, 21.11], [-14.23, 0.46, 21.19], [-4.9, -0.43, 21.23], [-14.66, 0.92, 22.27], [-6.99, -2.32, 23.0], [-4.13, 0.17, 23.86], [-6.39, -2.73, 24.03], [-5.32, -3.36, 23.91], [-6.87, -2.47, 25.16], [-14.39, -0.71, 47.13], [-8.87, -4.33, 45.53], [-13.97, 1.35, 44.34], [-16.37, -0.2, 44.35], [-14.39, -0.72, 43.15], [-8.87, -4.34, 41.65], [-14.39, -0.72, 39.62], [-8.87, -4.33, 38.12], [-13.97, 1.35, 36.93], [-16.37, -0.2, 36.93], [-14.39, -0.72, 35.74], [-8.87, -4.34, 34.24], [-14.39, -0.72, 32.21], [-8.85, -4.32, 30.69], [-13.97, 1.36, 29.49], [-16.37, -0.21, 29.56], [-14.4, -0.73, 28.34], [-8.88, -4.52, 26.78], [-1.67, 0.32, 47.13], [-12.83, -3.3, 45.53], [-10.84, -3.81, 44.34], [-3.65, 0.83, 44.35], [-1.67, 0.32, 43.15], [-12.83, -3.3, 41.65], [-1.67, 0.32, 39.62], [-12.83, -3.3, 38.12], [-10.85, -3.82, 36.93], [-3.65, 0.83, 36.93], [-1.67, 0.31, 35.74], [-12.83, -3.3, 34.24], [-1.67, 0.32, 32.21], [-12.81, -3.28, 30.73], [-10.83, -3.81, 29.52], [-3.65, 0.83, 29.59], [-1.68, 0.32, 28.38], [-3.23, 2.74, 26.8], [-5.64, 1.36, 47.13], [-7.2, 3.93, 45.53], [-5.21, 3.42, 44.34], [-7.61, 1.87, 44.35], [-5.64, 1.35, 43.15], [-7.2, 3.93, 41.65], [-5.63, 1.35, 39.62], [-7.2, 3.93, 38.12], [-5.22, 3.41, 36.93], [-7.61, 1.87, 36.93], [-5.63, 1.35, 35.74], [-7.2, 3.93, 34.24], [-5.63, 1.35, 32.21], [-7.22, 3.93, 30.72], [-5.21, 3.42, 29.55], [-7.63, 1.89, 29.52], [-5.62, 1.37, 28.39], [-7.11, 4.0, 26.79], [-9.6, 2.39, 47.13], [-4.07, -1.23, 45.53], [-9.17, 4.45, 44.34], [-11.57, 2.9, 44.35], [-9.6, 2.38, 43.15], [-4.07, -1.24, 41.65], [-9.6, 2.38, 39.62], [-4.07, -1.23, 38.12], [-9.18, 4.45, 36.93], [-11.57, 2.9, 36.93], [-9.6, 2.38, 35.74], [-4.07, -1.24, 34.24], [-9.6, 2.38, 32.21], [-4.09, -1.26, 30.7], [-9.19, 4.45, 29.49], [-11.58, 2.91, 29.43], [-9.58, 2.41, 28.22], [-4.15, -1.03, 26.8], [-6.47, -2.78, 47.13], [-8.03, -0.2, 45.53], [-6.05, -0.71, 44.34], [-8.44, -2.27, 44.35], [-6.47, -2.78, 43.15], [-8.03, -0.2, 41.65], [-6.47, -2.78, 39.62], [-8.03, -0.2, 38.12], [-6.05, -0.72, 36.93], [-8.45, -2.27, 36.93], [-6.47, -2.79, 35.74], [-8.03, -0.2, 34.24], [-6.47, -2.78, 32.21], [-8.06, -0.2, 30.65], [-6.06, -0.73, 29.51], [-8.45, -2.27, 29.44], [-6.48, -2.78, 28.22], [-7.99, -0.09, 26.84], [-10.43, -1.74, 47.13], [-11.99, 0.83, 45.53], [-10.01, 0.32, 44.34], [-12.41, -1.23, 44.35], [-10.43, -1.75, 43.15], [-11.99, 0.83, 41.65], [-10.43, -1.75, 39.62], [-11.99, 0.83, 38.12], [-10.01, 0.31, 36.93], [-12.41, -1.23, 36.93], [-10.43, -1.75, 35.74], [-11.99, 0.83, 34.24], [-10.43, -1.75, 32.21], [-11.97, 0.85, 30.64], [-10.02, 0.31, 29.45], [-12.39, -1.25, 29.49], [-10.45, -1.78, 28.24], [-12.07, 0.79, 26.8]], "relaxed_positions_A": [[-9.23, 4.58, 6.63], [-0.05, 0.01, 7.49], [-9.25, 3.73, 7.56], [-8.55, 2.7, 7.49], [-9.95, 3.95, 8.58], [-10.56, 0.82, 9.14], [-7.77, 3.03, 10.23], [-10.09, 0.39, 10.22], [-0.79, -0.42, 10.21], [-10.55, 0.8, 11.31], [-9.92, 3.92, 11.88], [-7.15, 6.13, 12.98], [-9.45, 3.5, 12.98], [-8.49, 2.68, 12.98], [-9.92, 3.92, 14.07], [-10.54, 0.82, 14.6], [-7.77, 3.03, 15.69], [-10.08, 0.4, 15.69], [-0.78, -0.42, 15.69], [-10.54, 0.82, 16.79], [-9.92, 3.92, 17.32], [-7.15, 6.13, 18.41], [-9.45, 3.5, 18.41], [-8.49, 2.68, 18.41], [-9.92, 3.92, 19.5], [-10.54, 0.84, 19.99], [-7.75, 3.02, 21.25], [-10.01, 0.49, 21.06], [-0.82, -0.44, 21.13], [-10.34, 1.07, 22.13], [-9.41, 4.24, 24.08], [-7.16, 6.08, 23.89], [-9.11, 3.09, 24.49], [-8.23, 2.44, 23.9], [-9.69, 2.59, 25.48], [-14.65, -1.62, 6.63], [-12.56, 0.01, 7.49], [-5.08, 3.73, 7.56], [-4.38, 2.7, 7.49], [-5.78, 3.95, 8.58], [-6.39, 0.82, 9.14], [-3.6, 3.03, 10.23], [-5.92, 0.39, 10.22], [-13.3, -0.42, 10.21], [-6.38, 0.8, 11.31], [-5.75, 3.92, 11.88], [-12.57, -0.07, 12.98], [-5.28, 3.5, 12.98], [-4.32, 2.68, 12.98], [-5.75, 3.92, 14.07], [-6.37, 0.82, 14.6], [-3.6, 3.03, 15.69], [-5.91, 0.4, 15.69], [-13.29, -0.42, 15.69], [-6.37, 0.82, 16.79], [-5.75, 3.92, 17.32], [-12.57, -0.07, 18.41], [-5.28, 3.5, 18.41], [-4.32, 2.68, 18.41], [-5.75, 3.92, 19.5], [-6.35, 0.79, 20.1], [-13.14, -3.11, 21.1], [-5.9, 0.35, 21.18], [-13.24, -0.32, 21.16], [-6.39, 0.71, 22.27], [-5.73, 4.03, 22.68], [-12.38, 0.15, 23.79], [-4.95, 3.84, 23.65], [-4.28, 2.79, 23.7], [-14.41, -1.47, 24.52], [-10.48, -1.62, 6.63], [-8.39, 0.01, 7.49], [-10.5, -2.46, 7.56], [-9.81, -3.5, 7.49], [-11.2, -2.25, 8.58], [-2.22, 0.82, 9.14], [-9.02, -3.17, 10.23], [-1.75, 0.39, 10.22], [-9.13, -0.42, 10.21], [-2.21, 0.8, 11.31], [-11.17, -2.28, 11.88], [-8.4, -0.07, 12.98], [-10.7, -2.7, 12.98], [-9.75, -3.52, 12.98], [-11.17, -2.28, 14.07], [-2.2, 0.82, 14.6], [-9.03, -3.17, 15.69], [-1.74, 0.4, 15.69], [-9.12, -0.42, 15.69], [-2.2, 0.82, 16.79], [-11.17, -2.28, 17.32], [-8.4, -0.07, 18.41], [-10.7, -2.7, 18.41], [-9.75, -3.52, 18.41], [-11.17, -2.28, 19.5], [-2.18, 0.84, 20.02], [-9.06, -3.16, 21.18], [-1.77, 0.38, 21.11], [-9.13, -0.39, 21.07], [-2.26, 0.79, 22.19], [-11.06, -2.02, 22.8], [-8.49, -0.23, 23.8], [-10.58, -2.51, 23.88], [-10.1, -3.65, 23.87], [-10.56, -1.79, 24.91], [-6.31, -1.62, 6.63], [-4.22, 0.01, 7.49], [-6.33, -2.46, 7.56], [-5.64, -3.5, 7.49], [-7.03, -2.25, 8.58], [-14.73, 0.82, 9.14], [-11.94, 3.03, 10.23], [-14.26, 0.39, 10.22], [-4.96, -0.42, 10.21], [-14.72, 0.8, 11.31], [-7.0, -2.28, 11.88], [-4.23, -0.07, 12.98], [-6.53, -2.7, 12.98], [-5.58, -3.52, 12.98], [-7.0, -2.28, 14.07], [-14.71, 0.82, 14.6], [-11.94, 3.03, 15.69], [-14.25, 0.4, 15.69], [-4.95, -0.42, 15.69], [-14.71, 0.82, 16.79], [-7.0, -2.28, 17.32], [-4.23, -0.07, 18.41], [-6.53, -2.7, 18.41], [-5.58, -3.52, 18.41], [-7.0, -2.28, 19.5], [-14.74, 0.81, 20.08], [-4.91, -3.15, 21.1], [-14.23, 0.45, 21.17], [-4.91, -0.44, 21.17], [-14.68, 0.9, 22.25], [-7.01, -2.32, 22.85], [-4.19, 0.07, 23.86], [-6.43, -2.7, 23.9], [-5.37, -3.36, 23.8], [-6.9, -2.39, 25.01], [-14.4, -0.69, 47.15], [-8.87, -4.31, 45.55], [-13.98, 1.37, 44.36], [-16.37, -0.18, 44.37], [-14.4, -0.7, 43.17], [-8.87, -4.32, 41.67], [-14.4, -0.7, 39.64], [-8.87, -4.32, 38.14], [-13.98, 1.37, 36.95], [-16.38, -0.18, 36.95], [-14.4, -0.7, 35.76], [-8.87, -4.32, 34.26], [-14.4, -0.7, 32.23], [-8.85, -4.3, 30.74], [-13.98, 1.38, 29.53], [-16.37, -0.19, 29.6], [-14.41, -0.71, 28.39], [-8.86, -4.49, 26.78], [-1.68, 0.34, 47.15], [-12.83, -3.28, 45.55], [-10.85, -3.8, 44.36], [-3.65, 0.85, 44.37], [-1.68, 0.33, 43.17], [-12.83, -3.28, 41.67], [-1.68, 0.33, 39.64], [-12.83, -3.28, 38.14], [-10.85, -3.8, 36.95], [-3.66, 0.85, 36.95], [-1.68, 0.33, 35.76], [-12.83, -3.28, 34.26], [-1.68, 0.33, 32.23], [-12.82, -3.27, 30.77], [-10.84, -3.79, 29.56], [-3.66, 0.85, 29.62], [-1.68, 0.35, 28.42], [-3.22, 2.77, 26.82], [-5.64, 1.37, 47.15], [-7.2, 3.95, 45.55], [-5.22, 3.44, 44.36], [-7.61, 1.89, 44.37], [-5.64, 1.37, 43.17], [-7.2, 3.95, 41.67], [-5.64, 1.37, 39.64], [-7.2, 3.95, 38.14], [-5.22, 3.43, 36.95], [-7.62, 1.88, 36.95], [-5.64, 1.37, 35.76], [-7.2, 3.95, 34.26], [-5.64, 1.37, 32.23], [-7.22, 3.94, 30.75], [-5.22, 3.44, 29.58], [-7.64, 1.91, 29.54], [-5.62, 1.38, 28.42], [-7.13, 4.03, 26.8], [-9.6, 2.41, 47.15], [-4.08, -1.21, 45.55], [-9.18, 4.47, 44.36], [-11.58, 2.92, 44.37], [-9.6, 2.4, 43.17], [-4.08, -1.22, 41.67], [-9.6, 2.4, 39.64], [-4.08, -1.22, 38.14], [-9.18, 4.46, 36.95], [-11.58, 2.92, 36.95], [-9.6, 2.4, 35.76], [-4.08, -1.22, 34.26], [-9.6, 2.4, 32.23], [-4.09, -1.24, 30.73], [-9.19, 4.46, 29.52], [-11.58, 2.92, 29.47], [-9.59, 2.42, 28.25], [-4.13, -1.03, 26.83], [-6.48, -2.76, 47.15], [-8.04, -0.18, 45.55], [-6.05, -0.7, 44.36], [-8.45, -2.25, 44.37], [-6.48, -2.76, 43.17], [-8.04, -0.18, 41.67], [-6.47, -2.77, 39.64], [-8.04, -0.18, 38.14], [-6.06, -0.7, 36.95], [-8.45, -2.25, 36.95], [-6.47, -2.77, 35.76], [-8.04, -0.18, 34.26], [-6.47, -2.77, 32.23], [-8.06, -0.18, 30.69], [-6.06, -0.71, 29.54], [-8.46, -2.26, 29.48], [-6.48, -2.77, 28.29], [-7.99, -0.11, 26.88], [-10.44, -1.73, 47.15], [-12.0, 0.85, 45.55], [-10.02, 0.34, 44.36], [-12.41, -1.21, 44.37], [-10.44, -1.73, 43.17], [-12.0, 0.85, 41.67], [-10.44, -1.73, 39.64], [-12.0, 0.85, 38.14], [-10.02, 0.33, 36.95], [-12.42, -1.22, 36.95], [-10.44, -1.73, 35.76], [-12.0, 0.85, 34.26], [-10.44, -1.73, 32.23], [-11.98, 0.86, 30.68], [-10.02, 0.33, 29.48], [-12.4, -1.23, 29.54], [-10.45, -1.76, 28.3], [-12.06, 0.79, 26.83]], "largest_force_eV_per_A": 0.228}, "notes_on_the_results": {"warnings": ["The joined cell has rearranged, moving an atom of O in KNO₃ by 1.5 Å, and another search could end elsewhere.", "The calculated cell of KNO₃ differs in shape from its measured one by over 5%, so the fit and the strains may not be the real crystal's."]}, "run_times": ["structure search with the learned potential PET-MAD and D3 (248 atoms): 1,067 s on 16 vCPUs (AMD EPYC).", "r²SCAN+rVV10 potentials and edges of a bulk crystal in our DFT code, 2 runs (5 to 6 atoms): 4 to 14 s each on 16 vCPUs (AMD EPYC, Intel Xeon).", "HSE06 band edges of a bulk crystal in our DFT code, 2 runs (5 to 6 atoms): 6 to 14 s each on 16 vCPUs (AMD EPYC).", "r²SCAN+rVV10 relaxation of a slab in our DFT code, 3 runs (108 to 248 atoms): 119 to 1,829 s each on 16 vCPUs (AMD EPYC, Intel Xeon).", "r²SCAN+rVV10 single point of a slab in our DFT code, 3 runs (108 to 248 atoms): 94 to 496 s each on 16 vCPUs (Intel Xeon)."]}